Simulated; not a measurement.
{"formula": "CaCo2Ga5", "space_group": "Immm", "property": "relaxed structure and formation energy", "method": {"name": "r²SCAN", "program": "dft", "known_error": "On alloys and other crystals with few anions or none in our tests, it missed measured formation enthalpies by 0.05 eV per atom and volumes by 1.5% on average. Its competing phases and elements may have used any of our builds. Put on one zero, their energies agreed within 0.13 meV per atom in nine of ten, but about one magnetic run in fifty ended in another state."}, "notes": ["A learned potential took the relaxation's first steps, and DFT finished it. No distortion of lower symmetry was looked for, except any that an order of spins or orbitals brings, so the crystal may be unstable against one.", "The hull is built from a list of measured and predicted phases of these elements, in the same method. Most of those were relaxed by a learned potential and then loosely by DFT, which in a few left the potential's cell as it was.", "In our tests the cohesive energies of 22 transition metals missed by 0.4 eV per atom on average, and a compound carries its elements' errors in proportion.", "The states at the Fermi level are averaged over about 0.1 eV.", "A label such as Ga1 counts that element's sites, in the structure's order.", "The formation energy is relative to fcc Ca, ferromagnetic fcc Co (lower in r²SCAN than its usual form) and α-Ga.", "Our list of phases has no other structure of this formula, so none was compared.", "r²SCAN puts the magnetic metals Cr, Fe and Co too low in energy beside many of their compounds, so one that has been made can seem unstable, most of all where that element is among its competing phases. In our tests, the formation energies of CoSb, Co₂P, Zr₂Co, HfCo₂, FeGe, FeSi and Cr₃Si lay about 0.1 to 0.2 eV per atom above measured ones, but those of Pt's alloys with Cr or Fe (CrPt₃, FePt, FePt₃ and Fe₃Pt) lay about as far below."], "values": {"formation_energy_eV_per_atom": -0.271, "energy_above_hull_meV_per_atom": 78, "cohesive_energy_eV_per_atom": 3.49, "band_gap_eV": 0.0, "states_at_fermi_level_per_eV_per_atom": 0.57, "unenhanced_sommerfeld_coefficient_mJ_per_K2_per_mol_of_atoms": 1.35, "density_g_per_cm3": 6.39, "volume_Å3_per_atom": 16.47, "magnetic_order": "none", "dimensions_of_bonding": 3, "is_polar": false, "nearest_neighbours_Å": {"Co–Ga": 2.26, "Ca–Ga": 3.25}, "neighbours": {"Ca": "14 Ga (8 at 3.25, 2 at 3.42 and 4 at 3.63 Å), 4 Co at 3.31 Å and 2 Ca at 3.91 Å", "Co": "7 Ga (1 at 2.26, 2 at 2.35 and 4 at 2.47 Å) and 2 Ca at 3.31 Å", "Ga1": "2 Co at 2.26 Å (180° apart), 8 Ga at 2.84 Å and 2 Ca at 3.42 Å", "Ga2": "3 Co (1 at 2.35 and 2 at 2.47 Å), 6 Ga at 2.69 to 3.13 Å and 3 Ca (2 at 3.25 and 1 at 3.63 Å)"}, "shortest_distances_of_other_pairs_Å": {"Co–Co": 3.91}, "lowest_mixture_of_other_formulas": [{"formula": "CaGa2", "space_group": "P6_3/mmc", "share_of_atoms": 0.375, "formation_energy_eV_per_atom": -0.601, "structure_is_from": "the Materials Project"}, {"formula": "CoGa2", "space_group": "P4/mmm", "share_of_atoms": 0.375, "formation_energy_eV_per_atom": -0.204, "structure_is_by_analogy": true}, {"formula": "CoGa", "space_group": "Pm-3m", "share_of_atoms": 0.25, "formation_energy_eV_per_atom": -0.189, "structure_is_from": "the Materials Project"}], "energy_above_that_mixture_meV_per_atom": 78}, "structure": {"cell": {"a": 3.908, "b": 6.83, "c": 9.87}, "sites": [["Ca", "2a", 0, 0, 0], ["Co", "4j", 0.5, 0, 0.271], ["Ga", "2d", 0.5, 0, 0.5], ["Ga", "8l", 0, 0.1971, 0.3415]], "relaxed_in": "r²SCAN", "before_relaxation": {"source": "a calculated one from the Alexandria database", "space_group": "Immm", "cell": {"a": 3.901, "b": 6.969, "c": 9.951}, "sites": [["Ca", "2a", 0, 0, 0], ["Co", "4j", 0.5, 0, 0.2689], ["Ga", "2d", 0.5, 0, 0.5], ["Ga", "8l", 0, 0.1984, 0.3443]]}}, "notes_on_the_results": {"notes": ["No state is clearly lower than this one, of those found from 12 collinear starts."]}, "run_times": {"relaxation_and_ground_state": ["The learned potential PET-OMat, first guess at the structure, which DFT may not use (8 atoms): 9 s on 4 vCPUs (AMD EPYC).", "r²SCAN single point, 10 runs (8 atoms): from 9 s (324 k-points, light settings) to 55 s (288 k-points, spin-polarised, light settings) on 4 vCPUs (AMD EPYC), summing to 3.5 min.", "r²SCAN single point, 9 runs (16 atoms, spin-polarised): from 10 s (144 k-points, light settings) to 69 s (360 k-points) on 16 vCPUs (AMD EPYC), summing to 3.1 min.", "r²SCAN relaxation, 2 runs (8 atoms, 288 k-points, spin-polarised, 7 steps): 15 to 18 s each on 16 vCPUs (AMD EPYC).", "r²SCAN single point with band energies (8 atoms, 320 k-points, bands at 286 k-points): 11 s on 16 vCPUs (AMD EPYC).", "Together these used 76 vCPU-minutes."]}}